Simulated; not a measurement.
{"formula": "NbVCo6", "space_group": "R3m", "property": "relaxed structure and formation energy", "method": {"name": "r²SCAN", "program": "dft", "known_error": "On magnetic metals in our tests, it missed measured formation enthalpies by 0.08 eV per atom and volumes by 2% on average. Its competing phases and elements may have used any of our builds. Put on one zero, their energies agreed within 0.13 meV per atom in nine of ten, but about one magnetic run in fifty ended in another state."}, "notes": ["A learned potential took the relaxation's first steps, and DFT finished it. No distortion of lower symmetry was looked for, except any that an order of spins or orbitals brings, so the crystal may be unstable against one.", "The hull is built from a list of measured and predicted phases of these elements, in the same method. Most of those were relaxed by a learned potential and then loosely by DFT, which in a few left the potential's cell as it was.", "In our tests the cohesive energies of 22 transition metals missed by 0.4 eV per atom on average, and a compound carries its elements' errors in proportion.", "The states at the Fermi level are averaged over about 0.1 eV.", "A label such as Nb1 counts that element's sites, in the structure's order.", "The formation energy is relative to bcc Nb, bcc V and ferromagnetic fcc Co (lower in r²SCAN than its usual form).", "Our list of phases has no other structure of this formula, so none was compared.", "The relaxed crystal is itself among the listed phases, one from the Materials Project.", "r²SCAN puts the magnetic metals Cr, Fe and Co too low in energy beside many of their compounds, so one that has been made can seem unstable, most of all where that element is among its competing phases. In our tests, the formation energies of CoSb, Co₂P, Zr₂Co, HfCo₂, FeGe, FeSi and Cr₃Si lay about 0.1 to 0.2 eV per atom above measured ones, but those of Pt's alloys with Cr or Fe (CrPt₃, FePt, FePt₃ and Fe₃Pt) lay about as far below.", "r²SCAN can give a metal moments that are too large, or that the real one lacks, and can choose the wrong order."], "structure": {"cell": {"a": 5.064, "c": 37.12}, "sites": [["Nb", "3a", 0, 0, 0], ["Nb", "3a", 0, 0, 0.219], ["Nb", "3a", 0, 0, 0.5018], ["V", "3a", 0, 0, 0.1105], ["V", "3a", 0, 0, 0.6098], ["V", "3a", 0, 0, 0.7162], ["Co", "9b", 0.1606, 0.8394, 0.8303], ["Co", "9b", 0.1619, 0.8381, 0.3321], ["Co", "9b", 0.1673, 0.8327, 0.9436], ["Co", "9b", 0.1709, 0.8291, 0.4416], ["Co", "9b", 0.1715, 0.8285, 0.0557], ["Co", "9b", 0.1731, 0.8269, 0.5556]], "relaxed_in": "r²SCAN", "before_relaxation": {"source": "a calculated one from the Materials Project", "space_group": "R3m", "cell": {"a": 5.106, "c": 37.002}, "sites": [["Nb", "3a", 0, 0, 0], ["Nb", "3a", 0, 0, 0.217], ["Nb", "3a", 0, 0, 0.499], ["V", "3a", 0, 0, 0.1086], ["V", "3a", 0, 0, 0.6088], ["V", "3a", 0, 0, 0.7169], ["Co", "9b", 0.1595, 0.8405, 0.8288], ["Co", "9b", 0.1621, 0.8379, 0.3308], ["Co", "9b", 0.1679, 0.8321, 0.9424], ["Co", "9b", 0.1694, 0.8306, 0.4403], ["Co", "9b", 0.1732, 0.8268, 0.0543], ["Co", "9b", 0.1732, 0.8268, 0.5545]]}}, "values": {"formation_energy_eV_per_atom": -0.018, "energy_above_hull_meV_per_atom": 52, "cohesive_energy_eV_per_atom": 4.95, "band_gap_eV": 0.0, "states_at_fermi_level_per_eV_per_atom": 0.81, "unenhanced_sommerfeld_coefficient_mJ_per_K2_per_mol_of_atoms": 1.9, "density_g_per_cm3": 9.02, "volume_Å3_per_atom": 11.45, "magnetic_order": "ferrimagnetic", "kind_of_order_is_decided_in_this_method": true, "net_moment_μB_per_formula_unit": 4.11, "dimensions_of_bonding": 3, "is_polar": true, "nearest_neighbours_Å": {"V–Co": 2.41, "Co–Co": 2.43, "Nb–Co": 2.51}, "neighbours": {"Nb1, Nb2 and Nb3": "12 Co at 2.51 to 2.69 Å [anticuboctahedron]", "V1, V2 and V3": "12 Co at 2.41 to 2.60 Å", "Co1 and Co6": "8 Co at 2.43 to 2.63 Å, 1 V at 2.49 to 2.52 Å and 3 Nb at 2.51 to 2.55 Å [anticuboctahedron]", "Co2": "2 V at 2.41 and 2.55 Å, 8 Co at 2.46 to 2.60 Å and 2 Nb at 2.53 Å [anticuboctahedron]", "Co3": "8 Co at 2.49 to 2.54 Å, 2 V at 2.53 Å and 2 Nb at 2.56 and 2.60 Å [cuboctahedron]", "Co4 and Co5": "8 Co at 2.44 to 2.61 Å, 3 V at 2.53 to 2.60 Å and 1 Nb at 2.56 to 2.69 Å"}, "shortest_distances_of_other_pairs_Å": {"Nb–V": 3.45, "Nb–Nb": 3.47, "V–V": 3.7}, "lowest_mixture_of_other_formulas": [{"formula": "Co", "share_of_atoms": 0.5}, {"formula": "NbCo", "space_group": "Pm-3m", "share_of_atoms": 0.25, "formation_energy_eV_per_atom": -0.127, "structure_is_from": "the Materials Project"}, {"formula": "VCo", "space_group": "Pm-3m", "share_of_atoms": 0.25, "formation_energy_eV_per_atom": -0.155, "structure_is_from": "the Materials Project"}], "energy_above_that_mixture_meV_per_atom": 52}, "run_times": {"relaxation_and_ground_state": ["The learned potential PET-OMat, first guess at the structure, which DFT may not use (24 atoms): 9 s on 4 vCPUs (Intel Xeon).", "r²SCAN single point (24 atoms, 49 k-points, spin-polarised): 3.9 min on 4 vCPUs (Intel Xeon).", "r²SCAN single point (24 atoms, 200 k-points, spin-polarised, light settings): 42 s on 16 vCPUs (AMD EPYC).", "r²SCAN relaxation, 3 runs (spin-polarised): from 37 s (24 atoms, 169 k-points, 7 steps) to 7.2 min (48 atoms, 100 k-points, 5 steps) on 16 vCPUs, summing to 10 min.", "r²SCAN single point, 68 runs: from 7 s (24 atoms, 200 k-points, light settings) to 7.9 min (48 atoms, 200 k-points, spin-polarised) on 16 vCPUs, summing to 2.4 h.", "r²SCAN single point with band energies (24 atoms, 400 k-points, bands at 88 k-points, spin-polarised): 2.8 min on 16 vCPUs (Intel Xeon).", "Together these used 42 vCPU-hours."]}}